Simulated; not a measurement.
{"formula": "Sc2NiIn", "space_group": "P4/mmm", "property": "relaxed structure and formation energy", "method": {"name": "r²SCAN", "program": "dft", "known_error": "On alloys and other crystals with few anions or none in our tests, it missed measured formation enthalpies by 0.05 eV per atom and volumes by 1.5% on average. Its competing phases and elements may have used any of our builds. Put on one zero, their energies agreed within 0.13 meV per atom in nine of ten, but about one magnetic run in fifty ended in another state."}, "notes": ["A learned potential took the relaxation's first steps, and DFT finished it. No distortion of lower symmetry was looked for, except any that an order of spins or orbitals brings, so the crystal may be unstable against one.", "The hull is built from a list of measured and predicted phases of these elements, in the same method. Most of those were relaxed by a learned potential and then loosely by DFT, which in a few left the potential's cell as it was.", "In our tests the cohesive energies of 22 transition metals missed by 0.4 eV per atom on average, and a compound carries its elements' errors in proportion.", "The states at the Fermi level are averaged over about 0.1 eV.", "The formation energy is relative to hcp Sc (ferromagnetic in r²SCAN, unlike the real metal; the moments lower that metal by about 40 meV per Sc atom), ferromagnetic fcc Ni and tetragonal In.", "Our list of phases has no other structure of this formula, so none was compared."], "values": {"formation_energy_eV_per_atom": -0.509, "energy_above_hull_meV_per_atom": 29, "cohesive_energy_eV_per_atom": 4.29, "band_gap_eV": 0.0, "states_at_fermi_level_per_eV_per_atom": 0.52, "unenhanced_sommerfeld_coefficient_mJ_per_K2_per_mol_of_atoms": 1.23, "density_g_per_cm3": 5.76, "volume_Å3_per_atom": 18.98, "magnetic_order": "none", "dimensions_of_bonding": 3, "is_polar": false, "nearest_neighbours_Å": {"Sc–Ni": 2.74, "Sc–In": 3.13}, "neighbours": {"Sc": "4 Ni at 2.74 Å, 5 Sc (1 at 3.03 and 4 at 3.22 Å) and 4 In at 3.13 Å", "Ni": "8 Sc at 2.74 Å [cube]", "In": "8 Sc at 3.13 Å and 4 In at 3.22 Å"}, "shortest_distances_of_other_pairs_Å": {"Ni–Ni": 3.22, "Ni–In": 3.65}, "lowest_mixture_of_other_formulas": [{"formula": "Sc5Ni2In4", "space_group": "Pbam", "share_of_atoms": 0.579, "formation_energy_eV_per_atom": -0.594, "structure_is_from": "the Materials Project"}, {"formula": "ScNi", "space_group": "Pm-3m", "share_of_atoms": 0.263, "formation_energy_eV_per_atom": -0.466, "structure_is_from": "the Materials Project"}, {"formula": "Sc8NiIn3", "space_group": "P6_3mc", "share_of_atoms": 0.158, "formation_energy_eV_per_atom": -0.453, "structure_is_by_analogy": true}], "energy_above_that_mixture_meV_per_atom": 29}, "structure": {"cell": {"a": 3.225, "c": 7.303}, "sites": [["Sc", "2g", 0, 0, 0.2072], ["Ni", "1c", 0.5, 0.5, 0], ["In", "1d", 0.5, 0.5, 0.5]], "relaxed_in": "r²SCAN", "before_relaxation": {"source": "a calculated one from the Alexandria database", "space_group": "P4/mmm", "cell": {"a": 3.246, "c": 7.334}, "sites": [["Sc", "2g", 0, 0, 0.2097], ["Ni", "1c", 0.5, 0.5, 0], ["In", "1d", 0.5, 0.5, 0.5]]}}, "notes_on_the_results": {"notes": ["The relaxed crystal is itself among the listed phases, one from Alexandria.", "No lower state came from starting with parallel or opposed spins. The first, coarse run had moments, which died in the relaxation."]}, "run_times": {"relaxation_and_ground_state": ["The learned potential PET-OMat, first guess at the structure, which DFT may not use (4 atoms): 8 s on 4 vCPUs (AMD EPYC).", "r²SCAN single point, 11 runs: from 6 s (4 atoms, 432 k-points, light settings) to 20 s (8 atoms, 256 k-points, spin-polarised, light settings) on 4 vCPUs, summing to 2.0 min.", "r²SCAN relaxation, 2 runs (4 atoms, 486 k-points, spin-polarised, 7 steps): 21 to 24 s each on 4 vCPUs (Intel Xeon).", "r²SCAN relaxation (4 atoms, 2,700 k-points, 5 steps): 12 s on 16 vCPUs (AMD EPYC).", "r²SCAN single point with band energies (4 atoms, 576 k-points, bands at 270 k-points): 12 s on 4 vCPUs (AMD EPYC).", "Together these used 16 vCPU-minutes."]}}